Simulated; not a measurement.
{"formula": "RbInW2O8", "space_group": "P-3m1", "property": "Seebeck coefficient against doping and temperature", "of": {"carriers": "electrons"}, "method": {"name": "Boltzmann equation at a constant relaxation time, on r²SCAN's bands with spin–orbit coupling", "program": "The DFT code and BoltzTraP2 26.3.1", "known_error": "In our only tests with gaps over 1 eV in r²SCAN, on three oxides and TiCoSb, whose gaps reach 2.2 eV, it fell short of all 14 measured coefficients, typically by a third."}, "notes": ["BoltzTraP2 interpolated the bands from 51 k-points that symmetry leaves distinct, and misses further points near the edges by about 4 meV.", "Each mass is that of one parabolic band with as many electrons and the same conductivity or Seebeck coefficient.", "The values without an axis are for grains of all orientations side by side.", "While one sign of carrier conducts, the coefficient depends on how the relaxation time changes with energy, and not on its length. The second set of values has scattering in proportion to the density of states, which in doped crystals missed measurements by more, nearly always falling short, and sometimes had the wrong sign.", "Doping only moves the Fermi level in the static crystal's bands, which is crude at 10²¹ per cm³. Phonon drag and polarons are left out, and whether the crystal can be so doped or so heated isn't calculated.", "The remaining notes are on the crystal's structure and ground state.", "A real form can lie above another if it is made at high pressure or temperature. DFT can also misrank two forms, as r²SCAN puts rutile above anatase, and hcp Co above bcc.", "In a wide-gap oxide of Ti, V, Nb, Ta, Mo or W, the gap in r²SCAN is typically 0 to 15% below the measured edge of absorption, by our tests."], "caution": "Some of these results are doubtful; see the notes after them.", "structure": {"cell": {"a": 5.875, "c": 7.584}, "sites": [["Rb", "1a", 0, 0, 0], ["In", "1b", 0, 0, 0.5], ["W", "2d", "1/3", "2/3", 0.2564], ["O", "2d", "1/3", "2/3", 0.0274], ["O", "6i", 0.1664, 0.8336, 0.3298]], "relaxed_in": "r²SCAN", "starting_structure": "a calculated one from the Materials Project"}, "values": {"net_doping_per_cm3": [1e+18, 1e+19, 1e+20, 1e+21], "seebeck_coefficient_microvolt_per_K": {"300 K": [-771, -573, -374, -171], "600 K": [-790, -591, -392, -187], "900 K": [-803, -605, -406, -202]}, "seebeck_coefficient_with_scattering_by_density_of_states_microvolt_per_K": {"300 K": [-764, -566, -368, -176], "600 K": [-808, -609, -411, -210], "900 K": [-828, -630, -432, -231]}, "seebeck_coefficient_by_axis_microvolt_per_K": {"a": {"300 K": [-771, -572, -374, -170], "600 K": [-788, -590, -391, -185], "900 K": [-801, -603, -404, -200]}, "c": {"300 K": [-773, -574, -376, -174], "600 K": [-794, -595, -396, -192], "900 K": [-808, -610, -411, -208]}}, "conductivity_over_relaxation_time_1e18_per_ohm_m_s": {"300 K": [0.004, 0.04, 0.4, 3.6], "600 K": [0.0025, 0.025, 0.25, 2.3], "900 K": [0.0019, 0.019, 0.19, 1.7]}, "conductivity_over_relaxation_time_by_axis_1e18_per_ohm_m_s": {"a": {"300 K": [0.0045, 0.045, 0.45, 4.1], "600 K": [0.0028, 0.028, 0.28, 2.6], "900 K": [0.0021, 0.021, 0.21, 1.9]}, "c": {"300 K": [0.003, 0.03, 0.3, 2.7], "600 K": [0.002, 0.02, 0.19, 1.8], "900 K": [0.0015, 0.015, 0.15, 1.3]}}, "fermi_level_above_the_conduction_band_bottom_eV": {"300 K": [-0.19, -0.13, -0.07, 0.0], "600 K": [-0.41, -0.29, -0.17, -0.05], "900 K": [-0.65, -0.47, -0.29, -0.1]}, "conductivity_mass_in_electron_masses": {"300 K": [7.0, 7.0, 7.1, 7.7], "600 K": [11, 11, 11, 12], "900 K": [15, 15, 15, 17]}, "seebeck_mass_in_electron_masses": {"300 K": [8.6, 8.6, 8.5, 7.4], "600 K": [5.0, 4.9, 4.9, 4.3], "900 K": [3.7, 3.7, 3.6, 3.3]}, "highest_power_factor_over_relaxation_time_1e10_W_per_m_K2_s": {"300 K": 11, "600 K": 8.2, "900 K": 7.0}, "doping_at_that_power_factor_per_cm3": {"300 K": 8e+20, "600 K": 8e+20, "900 K": 1e+21}, "seebeck_coefficient_at_that_power_factor_microvolt_per_K": {"300 K": -196, "600 K": -205, "900 K": -202}, "gap_of_these_bands_eV": 5.2}, "ground_state": {"method": "r²SCAN", "program": "dft", "energy_above_hull_meV_per_atom": 18, "magnetic_order": "none"}, "notes_on_the_results": {"notes": ["The electrons are so heavy that they may hop rather than move in bands, which the calculation assumes.", "The bands have a gap of 5.20 eV, against a gap of 5.24 eV without spin–orbit coupling.", "Within 0.3 eV of their bottom, the conduction bands have minima at a point near k = (0.36, 0, 0.4) (6 valleys), at Γ (one valley, 0.12 eV higher) and at L (3 valleys, 0.23 eV higher). Here k is in the reciprocal axes of the conventional cell. Valleys with a barrier of under 15 meV between them count as one.", "The highest power factor is sought among the dopings of 10¹⁷ to 10²¹ per cm³ that give the coefficient the carriers' own sign, and leave the Fermi level within 0.5 eV of the gap. At 900 K it is still rising at one of those limits.", "The remaining notes are on the crystal's structure and ground state.", "Another structure of this formula, one built by analogy with a form of RbGdW₂O₈, in space group C2/c, lies 17 meV per atom below the crystal."]}, "run_times": {"this_property": ["r²SCAN+SOC single point with band energies, 2 runs (12 atoms, 48 k-points): 10 s (bands at 31 k-points) and 10 s (bands at 52 k-points) on 16 vCPUs (AMD EPYC).", "BoltzTraP2, band interpolation and Boltzmann transport (12 atoms, 15 bands, 51 irreducible k-points): 5 s on 4 vCPUs (Intel Xeon).", "BoltzTraP2, band interpolation and search for valleys (12 atoms, 15 bands, 51 irreducible k-points): 2 s on 4 vCPUs (Intel Xeon).", "Together these used 5.8 vCPU-minutes."]}}